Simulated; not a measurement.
{"formula": "YPt2In", "space_group": "P6_3/mmc", "property": "shifts of the vibrations at Γ with pressure", "method": {"name": "harmonic modes at Γ, from force constants by perturbation theory in r²SCAN, in cells with 2% less and more volume, with the shape and atoms relaxed", "program": "The DFT code, with our own scripts for the modes and their slopes", "known_error": "In our only test on a metal, Sb, the slope was nearly twice the measured one, while in 14 insulators without moments, half of 62 measured slopes, all under 10 cm⁻¹ per GPa, were met within 0.4."}, "notes": ["A Grüneisen parameter is −d ln ν/d ln V, and a slope is that times the frequency over the bulk modulus, both at zero pressure and 0 K.", "In our tests, two codes' Grüneisen parameters differed by up to 0.15 for lines above 170 cm⁻¹, and mostly by up to 0.4 for those from 90 to 150, and none under 90 was compared. For a line near 90 cm⁻¹ that pressure softens fast, they were −5.9 and −4.4.", "In our tests on 20 non-magnetic metals in r²SCAN, 1.5 times the k-points along each axis changed the highest line's Grüneisen parameter by 3% or less in 18, and by 10 and 14% in the other two.", "The k-points can move a metal's low modes far: in our tests a denser mesh raised one by half in one metal, and made a large imaginary one real in another.", "The values leave out spin–orbit coupling."], "caution": "Some of these results are doubtful; see the notes after them.", "structure": {"cell": {"a": 4.548, "c": 9.015}, "sites": [["Y", "2c", "1/3", "2/3", 0.25], ["Pt", "4f", "1/3", "2/3", 0.591], ["In", "2a", 0, 0, 0]], "relaxed_in": "r²SCAN", "starting_structure": "a calculated one from the Materials Project"}, "values": {"highest_mode_slope_cm-1_per_GPa": 2.8, "highest_mode_gruneisen_parameter": 2.14, "least_gruneisen_parameter_of_modes_from_50_cm-1": 1.3, "modes": [{"frequency_cm-1": 56, "symmetry": "E2u", "allowed_in": "neither Raman nor infrared", "gruneisen_parameter": 1.5, "slope_cm-1_per_GPa": 0.6, "kinetic_energy_and_motion": "Pt 81%, In 19%"}, {"frequency_cm-1": 84, "symmetry": "B1g", "allowed_in": "neither Raman nor infrared", "gruneisen_parameter": 2.8, "slope_cm-1_per_GPa": 1.8, "kinetic_energy_and_motion": "Pt 100%"}, {"frequency_cm-1": 85, "symmetry": "E2g", "allowed_in": "Raman", "gruneisen_parameter": 2.7, "slope_cm-1_per_GPa": 1.7, "kinetic_energy_and_motion": "Pt 82%, Y 18%"}, {"frequency_cm-1": 93, "symmetry": "E1g", "allowed_in": "Raman", "gruneisen_parameter": 3.1, "slope_cm-1_per_GPa": 2.1, "kinetic_energy_and_motion": "Pt 100%"}, {"frequency_cm-1": 96, "symmetry": "B2u", "allowed_in": "neither Raman nor infrared", "gruneisen_parameter": 1.4, "slope_cm-1_per_GPa": 1.0, "kinetic_energy_and_motion": "In 91%"}, {"frequency_cm-1": 98, "symmetry": "A2u", "allowed_in": "infrared", "gruneisen_parameter": 1.3, "slope_cm-1_per_GPa": 0.9, "kinetic_energy_and_motion": "In 72%, Pt 27%"}, {"frequency_cm-1": 102, "symmetry": "B2u", "allowed_in": "neither Raman nor infrared", "gruneisen_parameter": 3.4, "slope_cm-1_per_GPa": 2.5, "kinetic_energy_and_motion": "Pt 91%"}, {"frequency_cm-1": 104, "symmetry": "A1g", "allowed_in": "Raman", "gruneisen_parameter": 3.8, "slope_cm-1_per_GPa": 3.0, "kinetic_energy_and_motion": "Pt 100%"}, {"frequency_cm-1": 136, "symmetry": "E2g", "allowed_in": "Raman", "gruneisen_parameter": 2.4, "slope_cm-1_per_GPa": 2.5, "kinetic_energy_and_motion": "Y 82%, Pt 18%"}, {"frequency_cm-1": 147, "symmetry": "E1u", "allowed_in": "infrared", "gruneisen_parameter": 2.1, "slope_cm-1_per_GPa": 2.3, "kinetic_energy_and_motion": "Y 79%, Pt 20%"}, {"frequency_cm-1": 160, "symmetry": "B1g", "allowed_in": "neither Raman nor infrared", "gruneisen_parameter": 2.7, "slope_cm-1_per_GPa": 3.2, "kinetic_energy_and_motion": "Y 100%"}, {"frequency_cm-1": 163, "symmetry": "A2u", "allowed_in": "infrared", "gruneisen_parameter": 2.6, "slope_cm-1_per_GPa": 3.1, "kinetic_energy_and_motion": "Y 84%"}, {"frequency_cm-1": 174, "symmetry": "E2u", "allowed_in": "neither Raman nor infrared", "gruneisen_parameter": 2.26, "slope_cm-1_per_GPa": 2.9, "kinetic_energy_and_motion": "In 81%, Pt 19%"}, {"frequency_cm-1": 177, "symmetry": "E1u", "allowed_in": "infrared", "gruneisen_parameter": 2.14, "slope_cm-1_per_GPa": 2.8, "kinetic_energy_and_motion": "In 80%"}], "bulk_modulus_GPa": 133, "percent_change_of_axes_for_1_percent_of_volume": {"a": 0.28, "c": 0.45}}, "ground_state": {"method": "r²SCAN", "program": "dft", "energy_above_hull_meV_per_atom": 0, "magnetic_order": "none"}, "notes_on_the_results": {"notes": ["If it's really a metal, free electrons largely hide the infrared lines.", "A separate calculation of its harmonic spectrum, by frozen waves, found no imaginary mode at its own wavevectors."]}, "run_times": {"this_property": ["r²SCAN relaxation in a fixed cell, 5 runs (8 atoms, 726 k-points): from 5 s (2 steps) to 11 s (3 steps) on 16 vCPUs (AMD EPYC), summing to 40 s.", "r²SCAN DFPT Γ-point phonons with their ground state, 3 runs (8 atoms, 726 k-points): 4.4 to 5.1 min each on 16 vCPUs (AMD EPYC), summing to 14 min.", "Together these used 4.0 vCPU-hours."]}}